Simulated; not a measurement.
{"title": "On LaCl₃(10-10), one La atom takes 1 THF", "sort": "ligand addition", "process": "A model of a step in thermal atomic layer etching. Materials and reagents are varied systematically, so this pair needn't be a known or workable etch.", "surface": "LaCl₃(10-10). The reacting atom is one of the top La atoms, chosen for its low coordination. It starts with 8 Cl as neighbours, of which no Cl is terminal.", "notation": "Each energy is that of its equation's right side less the left, so it's negative where energy is released. What isn't in square brackets is a gas. THF is tetrahydrofuran.", "series": [{"series": "On chlorides, heavier halides and chlorinated surfaces, a metal atom takes 1 THF", "what_changes": "the surface", "here": "LaCl₃(10-10)"}, {"series": "On LaCl₃(10-10), one La atom takes 1 of a neutral base", "what_changes": "the ligand", "here": "THF"}, {"series": "On LaCl₃(10-10), one La atom takes one THF after another", "what_changes": "their number", "here": 1}], "method": {"slab": "The slab was cut from the crystal, at r²SCAN+rVV10's lattice, as a stoichiometric and nonpolar one whose ending the learned potential PET-MAD chose. Both its sides were relaxed in r²SCAN+rVV10 before its lowest atoms were held. For this record DFT relaxed all but the 24 held atoms of the slab's 96 (La₂₄Cl₇₂), in a periodic cell of 14.92 by 15.09 Å at 60° (1.96 nm²) that is 32.5 Å high.", "dft": "Plane-wave PAW DFT in our DFT code, with a cutoff of 570 eV (around which the plane waves fade out), the Γ point alone, Gaussian smearing of 0.02 eV and a dipole correction. Each gas is one molecule in a box, at the same cutoff. Structures were converged on r²SCAN+rVV10's own forces, to 0.03 eV/Å unless a doubt says otherwise, by our optimiser, in which a learned potential only chooses the next point. Each energy is then a single point with a search for lower electronic states, magnetic ones included. The values in HSE06-D3(BJ), rev-vdW-DF2, RPBE and ωB97M-V are such single points on r²SCAN+rVV10's structures, and not those methods' own minima or saddles. RPBE has no dispersion term, so can put a state that dispersion binds, as it does a large adsorbed molecule, far too high.", "search": "Each changed surface was searched with the potential PET-MAD-S 1.6, learned from r²SCAN without spin, with D3(BJ) added, in 144 to 480 relaxations from random starts, short hot dynamics, ligands placed anew and hops of anions. Only forms in which every ligand is whole and bonded to the reacting atom, and no other metal atom has moved by over 1.6 Å, were counted. Those counts include a deeper search, from new starts and with more moves of anions, for the surface without its La atom and 3 Cl. The vacancy was also searched without the limit on moves, which gained 0.1 eV at most. Molecules' shapes and spins were searched with the learned potential OrbMol-v2. DFT relaxed the lowest one or few of each, and its own lowest is given. A lower form may exist.", "crystal": "The bulk crystal is LaCl₃ in the space group P6_3/m, relaxed in r²SCAN+rVV10, with a 4×4×5 mesh of k-points."}, "known_errors": ["This sort of step hasn't been checked against measurements on surfaces.", "A search with twice the effort and another seed led DFT to a form of one of the changed surfaces over 0.1 eV lower in 11 of 46 repeated cases (by up to 1.33 eV). Those repeats were made without any deeper search. On halides, slabs with 1.5 to 2.1 times the atoms changed 12 cases' energies by 0.076 eV on average (2.1% of their mean size), and by at most 0.22. VASP, on the same structures and where it found the same total moments, changed 26 cases' energies by 0.035 eV on average (1.3% of their mean size), and by at most 0.18. A finer k-mesh changed 24 cases' energies by 0.007 eV on average (0.2% of their mean size), and by at most 0.08.", "With two or more ligands on the atom, one search alone can miss a far lower form. ", "Molecules and crystals passed our check of the changes between like cases, against measured or tabulated enthalpies, which include the vibrations that these energies lack. r²SCAN+rVV10's mean errors, with their shares of the enthalpies' mean size, were 0.17 eV (5%) for 19 sublimations of halides, 0.10 eV (9%) for 13 gaseous dimers and adducts, 0.31 eV (33%) for 9 gas reactions that each exchange two to four F for Cl (half of it from InF₃ alone) and 0.33 eV (35%) for 4 reactions that form gaseous acetylacetonates. In the first two groups its values mostly lie above the enthalpies. On r²SCAN+rVV10's structures the four shares were 4, 8, 50 and 52% in HSE06-D3(BJ); 11, 10, 39 and 46% in rev-vdW-DF2; 43, 42, 41 and 53% in RPBE; 4, 5, 35 and 24% in ωB97M-V.", "Energies are electronic ones, extrapolated to no smearing, with no zero-point, thermal or entropy terms and no spin–orbit coupling. They hold for this slab and coverage, and the slab's size wasn't varied for this case.", "These are differences between minima. No barrier was calculated, nor any decomposition of the ligands, and each gas is the one written molecule, though some would condense or form larger ones."], "values": [{"quantity": "energy to take up the last ligand", "definition": "[the starting surface] + THF → [the surface with 1 THF on its La atom]", "eV": {"r²SCAN+rVV10": -1.25, "HSE06-D3(BJ)": -1.24, "rev-vdW-DF2": -1.14, "RPBE": -0.31, "ωB97M-V": -1.36}, "agreement": "The 4 methods with dispersion agree on the sign, and span 0.22 eV, or 18% of r²SCAN+rVV10's value. RPBE, without dispersion, has the same sign as r²SCAN+rVV10."}, {"quantity": "energy for the atom to leave with its ligands", "definition": "[the surface with 1 THF on its La atom] → [the surface without its La atom and 3 Cl] + LaCl₃(THF)", "eV": {"r²SCAN+rVV10": 4.83, "HSE06-D3(BJ)": 5.02, "rev-vdW-DF2": 4.39, "RPBE": 1.66, "ωB97M-V": 5.4}, "agreement": "The 4 methods with dispersion agree on the sign, and span 1.01 eV, or 21% of r²SCAN+rVV10's value. RPBE, without dispersion, has the same sign as r²SCAN+rVV10."}, {"quantity": "energy for the atom to leave as its plain halide", "definition": "[the starting surface] → [the surface without its La atom and 3 Cl] + LaCl₃", "eV": {"r²SCAN+rVV10": 4.93, "HSE06-D3(BJ)": 5.1, "rev-vdW-DF2": 4.51, "RPBE": 2.21, "ωB97M-V": 5.44}, "agreement": "The 4 methods with dispersion agree on the sign, and span 0.93 eV, or 19% of r²SCAN+rVV10's value. RPBE, without dispersion, has the same sign as r²SCAN+rVV10."}, {"quantity": "energy of the whole removal from this site", "definition": "[the starting surface] + THF → [the surface without its La atom and 3 Cl] + LaCl₃(THF)", "eV": {"r²SCAN+rVV10": 3.58, "HSE06-D3(BJ)": 3.78, "rev-vdW-DF2": 3.24, "RPBE": 1.34, "ωB97M-V": 4.04}, "agreement": "The 4 methods with dispersion agree on the sign, and span 0.80 eV, or 22% of r²SCAN+rVV10's value. RPBE, without dispersion, has the same sign as r²SCAN+rVV10."}, {"quantity": "energy of the whole removal from the bulk crystal", "definition": "[one La atom's share of the bulk crystal] + THF → LaCl₃(THF)", "eV": {"r²SCAN+rVV10": 2.14, "HSE06-D3(BJ)": 2.33, "rev-vdW-DF2": 1.92, "RPBE": 0.63, "ωB97M-V": 2.4}, "agreement": "The 4 methods with dispersion agree on the sign, and span 0.48 eV, or 22% of r²SCAN+rVV10's value. RPBE, without dispersion, has the same sign as r²SCAN+rVV10."}], "states": {"about": "All of these are r²SCAN+rVV10's, unless a key names another method. An atom's number is its place in the cell, and a bonded neighbour is any atom within about 1.3 times the sum of the covalent radii. A slab's gap and edges are those of the whole thin slab at its k-points, surface states and underside included, so they aren't the material's own. Where a molecule has no bound empty level, its LUMO is a state of its box. The dipole is the whole cell's, and is positive where its positive end is on top. Numbers differ from state to state. Positions are those of the reacting atom, its ligands and their bonded neighbours, or of the atoms around a vacancy, with the vacuum along +z.", "each": [{"state": "the starting surface", "formula": "La₂₄Cl₇₂", "bonded_neighbours_Å": {"La22": "8 Cl at 2.87 to 3.00"}, "bonds_that_tie_it_to_the_surface_Å": {"La22": [2.87, 2.87, 2.89, 2.93, 2.95, 2.95, 3.0, 3.0]}, "bader_charges_e": {"La22": 2.14}, "gap_eV": {"r²SCAN+rVV10": 4.34, "HSE06-D3(BJ)": 5.71}, "band_edges_from_the_vacuum_eV": {"r²SCAN+rVV10": {"highest_filled": -8.01, "lowest_empty": -3.68}, "HSE06-D3(BJ)": {"highest_filled": -8.57, "lowest_empty": -2.87}}, "dipole_e_Å": -0.01, "positions_Å": "La22 11.19 1.09 16.20; Cl56 10.42 -1.09 14.37; Cl57 13.23 -1.09 16.48; Cl65 12.98 1.09 13.88; Cl75 10.42 3.28 14.37; Cl76 13.23 3.28 16.48; Cl77 8.31 1.09 15.90; Cl85 10.32 -1.09 17.85; Cl89 10.31 3.28 17.85"}, {"state": "the surface with 1 THF on its La atom", "formula": "La₂₄C₄H₈OCl₇₂", "other_starts_relaxed_by_dft_lie_higher_by_eV": [0.13, 0.14], "bonded_neighbours_Å": {"La22": "O97 2.48, 8 Cl at 2.94 to 3.05"}, "bonds_that_tie_it_to_the_surface_Å": {"La22": [2.94, 2.94, 2.95, 2.99, 3.03, 3.04, 3.04, 3.05]}, "ligands'_bonds_to_metal_atoms_Å": ["THF: O97–La22 2.48"], "rise_from_its_starting_place_Å": 0.2, "bader_charges_e": {"La22": 2.17, "O97": -1.13, "sum over the ligands": 0.06}, "gap_eV": {"r²SCAN+rVV10": 4.3, "HSE06-D3(BJ)": 5.71}, "band_edges_from_the_vacuum_eV": {"r²SCAN+rVV10": {"highest_filled": -7.39, "lowest_empty": -3.09}, "HSE06-D3(BJ)": {"highest_filled": -7.99, "lowest_empty": -2.28}}, "dipole_e_Å": 0.63, "positions_Å": "La22 11.24 1.09 16.41; Cl56 10.43 -1.08 14.43; Cl57 13.23 -1.19 16.49; Cl65 12.97 1.09 13.98; Cl75 10.43 3.26 14.43; Cl76 13.23 3.38 16.49; Cl77 8.33 1.09 15.96; Cl85 10.24 -1.25 17.88; Cl89 10.25 3.44 17.88; O97 12.34 1.06 18.63; C98 13.75 1.08 18.98; C99 13.83 2.11 20.11; C100 12.41 2.13 20.72; C101 11.64 1.10 19.90; H102 14.31 1.34 18.09; H103 14.02 0.08 19.31; H104 14.60 1.83 20.83; H105 14.10 3.09 19.70; H106 11.96 3.11 20.60; H107 12.40 1.87 21.77; H108 11.68 0.10 20.33; H109 10.60 1.37 19.70"}, {"state": "THF", "formula": "C₄H₈O", "bader_charges_e": {"O1": -1.09}}, {"state": "the surface without its La atom and 3 Cl", "formula": "La₂₃Cl₆₉", "other_starts_relaxed_by_dft_lie_higher_by_eV": [0.01, 0.19, 0.56], "bonded_neighbours_Å": {"Cl55": "La13 2.77, La14 2.88", "Cl73": "La21 2.77, La20 2.88", "Cl63": "La17 2.80, La16 2.80", "Cl85": "La20 2.76, La16 2.98", "Cl81": "La14 2.76, La17 2.98", "La14": "Cl81 2.76, Cl54 2.85, Cl55 2.88, Cl59 2.89, Cl82 2.90, Cl56 2.90, Cl76 2.94", "La20": "Cl85 2.76, Cl61 2.85, Cl73 2.88, Cl84 2.89, Cl68 2.89, Cl70 2.90, Cl69 2.93", "La16": "9 Cl at 2.80 to 3.09"}, "gap_eV": {"r²SCAN+rVV10": 4.16, "HSE06-D3(BJ)": 5.48}, "dipole_e_Å": 0.16, "positions_Å": "La14 18.58 9.74 15.98; La16 22.20 16.32 14.21; La20 18.58 18.67 15.98; Cl55 17.50 12.23 15.02; Cl63 20.38 14.20 14.05; Cl73 17.50 16.18 15.02; Cl81 20.50 11.62 16.61; Cl85 20.50 16.79 16.61"}, {"state": "LaCl₃(THF)", "formula": "LaC₄H₈OCl₃", "bonded_neighbours_Å": {"La1": "O5 2.44, Cl3 2.61, Cl2 2.62, Cl4 2.63"}, "bader_charges_e": {"La1": 2.09, "Cl2": -0.72, "Cl3": -0.72, "Cl4": -0.72, "O5": -1.11}, "homo_lumo_gap_eV": {"r²SCAN+rVV10": 5.13, "HSE06-D3(BJ)": 6.46}, "positions_Å": "La1 8.74 7.72 9.32; Cl2 6.40 8.47 8.43; Cl3 9.85 5.43 8.71; Cl4 9.78 9.06 11.33; O5 10.04 9.19 7.87; C6 11.49 9.14 8.02; C7 11.89 10.55 8.40; C8 10.89 11.39 7.61; C9 9.61 10.59 7.77; H10 11.72 8.39 8.78; H11 11.91 8.82 7.06; H12 11.76 10.70 9.47; H13 12.93 10.76 8.14; H14 10.78 12.40 7.99; H15 11.17 11.44 6.56; H16 9.09 10.85 8.70; H17 8.91 10.66 6.93"}, {"state": "LaCl₃", "formula": "LaCl₃", "bonded_neighbours_Å": {"La1": "Cl3 2.58, Cl4 2.58, Cl2 2.58"}, "bader_charges_e": {"La1": 2.07, "Cl4": -0.69}}]}, "run_times": ["r²SCAN+rVV10 relaxation in our DFT code, with the learned potential PET-MAD choosing the steps, 12 runs (92 to 109 atoms): 38 to 117 s each on 16 vCPUs (AMD EPYC).", "r²SCAN+rVV10 single point in our DFT code, with a search for lower electronic states, 12 runs (92 to 109 atoms): 76 to 117 s each on 16 vCPUs (AMD EPYC).", "search for low forms with the learned potential PET-MAD and D3(BJ), 5 runs (92 to 109 atoms): 737 to 2,035 s each on 16 vCPUs (AMD EPYC, Intel Xeon).", "search for low forms with the learned potential PET-MAD and D3(BJ) (96 atoms): 1,406 s on 32 vCPUs (AMD EPYC).", "rev-vdW-DF2 single point in our DFT code, with a search for lower electronic states, 4 runs (92 to 109 atoms): 58 to 83 s each on 16 vCPUs (AMD EPYC).", "RPBE single point in our DFT code, with a search for lower electronic states, 4 runs (92 to 109 atoms): 40 to 58 s each on 16 vCPUs (AMD EPYC).", "HSE06-D3(BJ) single point in our DFT code, with a search for lower electronic states, 4 runs (92 to 109 atoms): 18 to 29 s each on one H200.", "ωB97M-V single point in our DFT code, with a search for lower electronic states (96 atoms): 46 s on one H100.", "ωB97M-V single point in our DFT code, with a search for lower electronic states, 3 runs (92 to 109 atoms): 45 to 56 s each on one H200.", "search for a molecule's low forms with the learned potential OrbMol-v2, 3 runs (4 to 17 atoms): 12 to 70 s each on 8 vCPUs (AMD EPYC).", "r²SCAN+rVV10 relaxation of a molecule in our DFT code, with the learned potential OrbMol-v2 choosing the steps, 3 runs (4 to 17 atoms): 16 to 97 s each on 16 vCPUs (AMD EPYC).", "r²SCAN+rVV10 single point of a molecule in our DFT code, with a search for lower electronic states, 2 runs (4 to 13 atoms): 38 to 41 s each on 8 vCPUs (AMD EPYC).", "rev-vdW-DF2 single point of a molecule in our DFT code, with a search for lower electronic states, 2 runs (4 to 13 atoms): 26 s each on 8 vCPUs (AMD EPYC).", "RPBE single point of a molecule in our DFT code, with a search for lower electronic states, 2 runs (4 to 13 atoms): 13 s each on 8 vCPUs (AMD EPYC).", "HSE06-D3(BJ) single point of a molecule in our DFT code, with a search for lower electronic states, 2 runs (4 to 13 atoms): 31 to 38 s each on 8 vCPUs (AMD EPYC).", "a run of our DFT code that needed more memory (13 atoms): 41 s on 8 vCPUs (AMD EPYC).", "ωB97M-V single point of a molecule in our DFT code, with a search for lower electronic states, 2 runs (13 to 17 atoms): 18 to 22 s each on one H200.", "r²SCAN+rVV10 single point of a molecule in our DFT code, with a search for lower electronic states (17 atoms): 55 s on 16 vCPUs (AMD EPYC).", "rev-vdW-DF2 single point of a molecule in our DFT code, with a search for lower electronic states (17 atoms): 30 s on 16 vCPUs (AMD EPYC).", "RPBE single point of a molecule in our DFT code, with a search for lower electronic states (17 atoms): 16 s on 16 vCPUs (AMD EPYC).", "HSE06-D3(BJ) single point of a molecule in our DFT code, with a search for lower electronic states (17 atoms): 16 s on one H200.", "ωB97M-V single point of a molecule in our DFT code, with a search for lower electronic states (4 atoms): 78 s on 8 vCPUs (AMD EPYC).", "r²SCAN+rVV10 single point of the bulk crystal in our DFT code, with a search for lower electronic states (8 atoms): 7 s on 16 vCPUs (AMD EPYC).", "rev-vdW-DF2 single point of the bulk crystal in our DFT code, with a search for lower electronic states (8 atoms): 5 s on 16 vCPUs (AMD EPYC).", "RPBE single point of the bulk crystal in our DFT code, with a search for lower electronic states (8 atoms): 5 s on 16 vCPUs (AMD EPYC).", "HSE06-D3(BJ) single point of the bulk crystal in our DFT code, with a search for lower electronic states (8 atoms): 97 s on 16 vCPUs (AMD EPYC).", "ωB97M-V single point of the bulk crystal in our DFT code, with a search for lower electronic states (8 atoms): 18 s on one H200."]}